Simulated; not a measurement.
{"formula": "TiRuIr6", "space_group": "P4/mmm", "property": "Mössbauer parameters", "of": {"nucleus": "99Ru"}, "method": {"name": "r²SCAN", "program": "dft", "known_error": "In our tests its isomer shifts missed 11 measured ones by 0.06 mm/s on average, of a range of 1.9."}, "notes": ["The parameters are for atoms at rest. Velocities are for the γ ray of 89.4 keV. The coupling is eQVzz, for the excited level's tabulated quadrupole moment Q of +231 mb (Stone, IAEA, INDC(NDS)-0833, 2021).", "The isomer shift is against Ru metal, from the density at the nucleus by a straight line that is fitted to the measured shifts of 11 sites. Four of those are complex ions, which we calculated in salts of our own choice. We haven't compared this nucleus's calculated couplings with measured ones.", "Spin–orbit coupling is left out, which can move the gradients at and beside Ir. In our tests it moved some heavy elements' by next to nothing, and Bi's in Bi₂Se₃ by over half."], "structure": {"cell": {"a": 5.433, "c": 3.845}, "sites": [["Ti", "1a", 0, 0, 0], ["Ru", "1c", 0.5, 0.5, 0], ["Ir", "2f", 0, 0.5, 0], ["Ir", "4k", 0.2538, 0.2538, 0.5]], "relaxed_in": "r²SCAN", "starting_structure": "a calculated one from the Alexandria database"}, "values": {"sites": {"Ru": {"isomer_shift_mm_per_s": -0.17, "quadrupole_coupling_mm_per_s": 0.23, "Vzz_1e21_V_per_m2": 3.03, "asymmetry": 0, "Vzz_axis": "along c"}}}, "ground_state": {"method": "r²SCAN", "program": "dft", "energy_above_hull_meV_per_atom": 39, "magnetic_order": "none"}, "notes_on_the_results": {"notes": ["By Löwdin's projections, Ru's d orbitals hold 7.21 electrons, and dxy + dx²−y² − (dxz + dyz)/2 − dz² is +0.05, with z along the axis of Vzz. These counts move charge from anions to cations, so they compare only between sites with like neighbours, and to about 0.03 electron. A positive imbalance makes Vzz more positive, but uneven p orbitals, which aren't counted, often outweigh it."]}, "run_times": {"this_property": ["r²SCAN single point with electric field gradients (8 atoms, 3,388 k-points): 18 s on 16 vCPUs (AMD EPYC).", "r²SCAN single point with electric field gradients (8 atoms, 1,620 k-points): 30 s on 4 vCPUs (AMD EPYC).", "r²SCAN single point (8 atoms, 784 k-points): 19 s on 4 vCPUs (AMD EPYC).", "Together these used 8.1 vCPU-minutes."]}}